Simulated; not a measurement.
{"material": "C2/c Nb₂O₅(111) on Im-3m Fe(110)", "what": "A dielectric film's permittivity, and the inverse capacitance of its ideal interface, calculated in r²SCAN+rVV10", "check_against_measurements": "The interface capacitance from this method failed its check against measurements, so it is only an ideal, abrupt interface's and shouldn't be taken for a real device's. On six measured capacitors it did worse than guessing, being about 60 m²/F too low for two of amorphous Al₂O₃, for which sapphire stood in, and from 7 too low to 9 too high for the others. The permittivities were far better than guessing, but also missed the bars that were set beforehand: the static one through a few crystals with soft modes, and the electronic one narrowly.", "cell": {"method": "Both lattices are from r²SCAN+rVV10 in VASP, and the electrode is strained to fit the film. This is the pair's smallest fit, whose faces needn't be those that would grow. The learned potential PET-MAD, with D3's dispersion, relaxed 32 placings and chose the endings and how the two lie. The potential has no spin, so it held the electrode rigid, with stand-ins for any Fe or Co. r²SCAN+rVV10 in our DFT code then relaxed the stack to 0.01 eV/Å, within any symmetry that it nearly had, and with the electrode's last 3 Å held where that potential left it. In DFT the electrode started as a ferromagnet. It wasn't searched for unstable modes, and nothing tests whether the two would react.", "film": {"bulk_lattice_lengths_A": [12.77, 4.868, 5.545], "atoms": 98, "thickness_between_outer_atoms_A": 22.4, "plane_at_the_interface_before_relaxing": "2 O"}, "electrode": {"bulk_lattice_lengths_A": [2.855, 2.855, 2.855], "atoms": 45, "thickness_between_outer_atoms_A": 8.3, "plane_at_the_interface_before_relaxing": "9 Fe", "strain_in_the_plane": "+1.3% and −4.2%"}, "shortest_distance_across": "1.93 Å, from the electrode's Fe to the film's O"}, "with_frozen_ions": {"method": "r²SCAN+rVV10, with electrons and then holes drawn in by a charged sheet over the film. The ions are frozen.", "program": "our DFT code", "no_value": "The gate changed the filling of the film's own levels by more than our limit, which is 2% of the added carriers, with both electrons and holes. That says nothing of a real stack's leakage, since this functional's gaps are too narrow and the levels may belong to the film's cut faces."}, "bulk_crystal": {"method": "The dielectric response of the film's bulk crystal in r²SCAN+rVV10, along the film's normal, at 0 K and in a fixed cell", "program": "our DFT code", "known_error": "Against measurements, the electronic value was 5% too high on average (41 crystals). The static one was a median of 5% off (43), but up to 60% too high where a mode is soft, and over three times too high in rutile.", "pressure_at_this_lattice_GPa": 0.1, "static_permittivity": 23.9, "electronic_permittivity": 5.35}, "structure": {"about": "As relaxed above. The first 98 atoms are the film's.", "cell_in_the_plane_A": [[6.833, 0.0], [-0.388, 7.368]], "symbols": "O O O O Nb Nb O O Nb Nb O O O O O O O O Nb Nb O O Nb Nb O O O O O O O O Nb Nb O O Nb Nb O O O O O O O O Nb Nb O O Nb Nb O O O O O O O O Nb Nb O O Nb Nb O O O O O O O O Nb Nb O O Nb Nb O O O O O O O O Nb Nb O O Nb Nb O O O O Fe Fe Fe Fe Fe Fe Fe Fe Fe Fe Fe Fe Fe Fe Fe Fe Fe Fe Fe Fe Fe Fe Fe Fe Fe Fe Fe Fe Fe Fe Fe Fe Fe Fe Fe Fe Fe Fe Fe Fe Fe Fe Fe Fe Fe", "positions_A": "5.29 2.08 37.95; 1.41 2.72 37.82; -0.02 7.26 37.38; 3.35 0.18 37.20; 5.34 0.28 37.15; 5.05 3.71 36.95; 4.82 5.47 37.48; 1.72 5.15 36.55; 1.50 6.93 36.23; 1.62 3.18 36.19; 3.58 3.22 35.99; 6.47 3.75 35.76; 5.47 0.74 35.46; 1.24 1.43 35.28; 0.09 6.33 34.62; 2.66 6.96 34.52; 1.68 4.07 33.99; 4.63 4.67 33.77; 6.57 4.69 33.69; 6.81 0.91 33.73; 6.40 2.63 33.39; 3.53 2.06 33.21; 3.20 3.80 32.85; 3.45 0.06 32.82; 5.34 0.04 32.83; 1.41 0.68 32.48; 0.04 5.17 32.00; 2.63 5.74 31.93; 1.86 3.26 31.29; 4.42 3.83 31.18; 3.46 0.93 30.77; 6.38 1.55 30.46; 1.46 1.56 30.44; 1.31 5.19 30.37; 0.96 6.92 30.00; 4.91 6.31 29.91; 4.95 0.68 29.55; 4.80 4.31 29.48; -0.12 4.31 29.45; 2.80 4.93 29.16; 1.82 2.03 28.74; 4.39 2.60 28.62; 3.62 0.13 27.99; 6.18 0.70 27.88; 4.82 5.18 27.44; 0.91 5.80 27.14; 2.83 5.80 27.12; 3.04 2.06 27.09; 2.71 3.79 26.71; 6.66 3.18 26.59; 6.32 4.92 26.23; 6.54 1.17 26.18; 1.62 1.18 26.16; 4.55 1.80 25.86; 3.20 6.26 25.42; 5.75 6.84 25.31; 4.98 4.37 24.68; 0.71 4.94 24.57; 6.57 2.05 24.14; 2.66 2.67 23.87; 4.57 2.67 23.85; 4.42 6.30 23.75; 4.46 0.67 23.42; 1.56 0.05 23.34; 1.24 1.78 22.96; 1.05 5.43 22.88; 2.97 5.44 22.83; 5.92 6.04 22.54; 4.96 3.12 22.13; 0.69 3.69 22.02; 6.79 1.21 21.32; 2.53 1.74 21.36; 1.08 6.32 20.83; 4.11 6.94 20.64; 6.00 6.92 20.40; 6.18 3.17 20.52; 5.86 4.90 20.11; 2.94 4.25 20.17; 2.70 5.99 19.73; 2.88 2.28 19.69; 4.80 2.27 19.55; 0.90 2.88 19.30; 6.53 -0.08 18.53; 2.49 0.59 18.78; 1.35 5.51 18.16; 3.90 5.87 18.23; 2.94 3.17 17.64; 5.96 3.94 17.43; 1.00 3.77 17.39; 1.36 0.05 17.13; 0.92 1.81 16.74; 5.04 1.40 16.55; 4.48 3.24 16.51; 4.61 6.87 16.82; 6.41 6.55 15.96; 2.66 7.11 16.27; 1.29 4.32 15.59; 4.23 5.11 15.66; 4.83 6.38 6.00; 5.92 7.20 8.05; 4.83 6.39 10.10; 5.94 7.22 12.17; 4.85 6.38 14.15; 5.09 1.47 6.00; 6.18 2.29 8.05; 5.09 1.47 10.11; 6.17 2.29 12.18; 5.05 1.48 14.32; 0.57 0.65 6.00; 1.67 1.47 8.05; 0.58 0.65 10.11; 1.65 1.46 12.17; 0.56 0.65 14.30; 2.51 7.20 6.00; 3.99 0.65 8.05; 2.51 7.20 10.11; 4.00 0.64 12.18; 2.52 7.28 14.35; 4.96 3.93 6.00; 6.05 4.75 8.05; 4.96 3.93 10.10; 6.07 4.76 12.13; 4.96 3.90 14.09; 0.45 3.11 6.00; 1.54 3.93 8.05; 0.44 3.11 10.11; 1.54 3.93 12.16; 0.39 3.10 14.23; 2.77 2.29 6.00; 3.86 3.11 8.05; 2.76 2.28 10.10; 3.86 3.09 12.11; 2.76 2.31 14.08; 0.32 5.57 6.00; 1.41 6.38 8.05; 0.32 5.57 10.11; 1.43 6.39 12.19; 0.33 5.57 14.23; 2.64 4.75 6.00; 3.73 5.57 8.05; 2.64 4.74 10.10; 3.73 5.56 12.14; 2.68 4.76 14.23"}, "run_times": ["structure search with the learned potential PET-MAD and D3 (143 atoms): 258 s on 16 vCPUs (Intel Xeon).", "r²SCAN+rVV10 relaxation of the stack in our DFT code (143 atoms): 1,948 s on 32 vCPUs (AMD EPYC).", "r²SCAN+rVV10 gating of the stack with frozen ions in our DFT code, 2 runs (143 atoms): 1,555 to 1,682 s each on 60 vCPUs (Intel Xeon).", "r²SCAN+rVV10 dielectric response of the bulk crystal in our DFT code (14 atoms): 146 s on 16 vCPUs (AMD EPYC)."]}